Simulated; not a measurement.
{"formula": "CaPd4Zn2Al", "space_group": "R-3m", "property": "relaxed structure and formation energy", "method": {"name": "r²SCAN", "program": "dft", "known_error": "On alloys and other crystals with few anions or none in our tests, it missed measured formation enthalpies by 0.05 eV per atom and volumes by 1.5% on average. Its competing phases and elements may have used any of our builds. Put on one zero, their energies agreed within 0.13 meV per atom in nine of ten, but about one magnetic run in fifty ended in another state."}, "notes": ["A learned potential took the relaxation's first steps, and DFT finished it. No distortion of lower symmetry was looked for, except any that an order of spins or orbitals brings, so the crystal may be unstable against one.", "The hull is built from a list of measured and predicted phases of these elements, in the same method. Most of those were relaxed by a learned potential and then loosely by DFT, which in a few left the potential's cell as it was.", "In our tests the cohesive energies of 22 transition metals missed by 0.4 eV per atom on average, and a compound carries its elements' errors in proportion.", "The states at the Fermi level are averaged over about 0.1 eV.", "A label such as Pd1 counts that element's sites, in the structure's order.", "Our list of phases has no other structure of this formula, so none was compared."], "values": {"formation_energy_eV_per_atom": -0.669, "energy_above_hull_meV_per_atom": 62, "cohesive_energy_eV_per_atom": 3.8, "band_gap_eV": 0.0, "states_at_fermi_level_per_eV_per_atom": 0.42, "unenhanced_sommerfeld_coefficient_mJ_per_K2_per_mol_of_atoms": 0.99, "density_g_per_cm3": 7.85, "volume_Å3_per_atom": 16.49, "magnetic_order": "none", "dimensions_of_bonding": 3, "is_polar": false, "nearest_neighbours_Å": {"Pd–Al": 2.42, "Pd–Zn": 2.56, "Ca–Pd": 3.0}, "neighbours": {"Ca": "8 Pd (6 at 3.00 and 2 at 3.23 Å) and 6 Zn at 3.35 Å", "Pd1": "3 Al at 2.64 Å, 4 Zn (3 at 2.68 and 1 at 2.71 Å), 6 Pd (3 at 2.94 and 3 at 3.03 Å) and 1 Ca at 3.23 Å", "Pd2": "1 Al at 2.42 Å, 3 Zn at 2.56 Å, 3 Pd at 2.94 Å and 3 Ca at 3.00 Å", "Zn": "7 Pd (3 at 2.56, 3 at 2.68 and 1 at 2.71 Å), 3 Al at 3.10 Å and 3 Ca at 3.35 Å", "Al": "8 Pd (2 at 2.42 and 6 at 2.64 Å) [cube]"}, "lowest_mixture_of_other_formulas": [{"formula": "PdZn", "space_group": "P4/mmm", "share_of_atoms": 0.438, "formation_energy_eV_per_atom": -0.596, "structure_is_from": "the Materials Project"}, {"formula": "CaPd3Al2", "space_group": "Imma", "share_of_atoms": 0.375, "formation_energy_eV_per_atom": -0.888, "structure_is_from": "our own calculations"}, {"formula": "Ca2Pd3Zn", "space_group": "R-3m", "share_of_atoms": 0.188, "formation_energy_eV_per_atom": -0.733, "structure_is_from": "Alexandria"}], "energy_above_that_mixture_meV_per_atom": 62}, "structure": {"cell": {"a": 4.318, "c": 24.513}, "sites": [["Ca", "3a", 0, 0, 0], ["Pd", "6c", 0, 0, 0.1317], ["Pd", "6c", 0, 0, 0.4012], ["Zn", "6c", 0, 0, 0.2421], ["Al", "3b", 0, 0, 0.5]], "relaxed_in": "r²SCAN", "before_relaxation": {"source": "a calculated one from the Alexandria database", "space_group": "R-3m", "cell": {"a": 4.415, "c": 23.569}, "sites": [["Ca", "3a", 0, 0, 0], ["Pd", "6c", 0, 0, 0.1312], ["Pd", "6c", 0, 0, 0.3963], ["Zn", "6c", 0, 0, 0.2462], ["Al", "3b", 0, 0, 0.5]]}}, "notes_on_the_results": {"notes": ["The formation energy is relative to fcc Ca, fcc Pd (ferromagnetic in r²SCAN, unlike the real metal; the moments lower that metal by about 10 meV per Pd atom), hcp Zn and fcc Al.", "No lower state came from starting with parallel spins."]}, "run_times": {"relaxation_and_ground_state": ["The learned potential PET-MAD, first guess at the structure, which DFT may not use (8 atoms): 13 s on 4 vCPUs (AMD EPYC).", "r²SCAN single point, 5 runs (8 atoms): from 7 s (256 k-points, light settings) to 15 s (722 k-points) on 4 vCPUs (AMD EPYC), summing to 50 s.", "r²SCAN relaxation (8 atoms, 338 k-points, 6 steps): 9 s on 16 vCPUs (AMD EPYC).", "r²SCAN single point with band energies (8 atoms, 392 k-points, bands at 180 k-points): 10 s on 16 vCPUs (AMD EPYC).", "Together these used 9.3 vCPU-minutes."]}}